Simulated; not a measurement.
{"series": "OH on the dangling bonds in a stack of HfO₂ on Si(001)", "what_changes": "the site", "about": "These values are gathered from the members' own records, and the series may have further members that aren't given here. A pair of members is compared in the methods that have both. The methods disagree on it if two put it in opposite orders, each by more than any stated margin, and it's otherwise too close to tell if one is within that margin. Signs are counted likewise. A percentage is null where the mean size is within the margin. Agreement between methods doesn't show that they're right.", "quantities": [{"quantity": "the binding energy against the free atoms or radicals, in eV, with the Fermi level at mid-gap in Si", "methods_and_checks": ["Plane-wave PAW DFT, with waves that fade out about a cutoff of 510 eV and end at 561, the one k-point (¼, ¼, ¼) and 0.01 eV of Gaussian smearing. The meta-GGA r²SCAN and the screened hybrid HSE06 each relaxed all the atoms, at a fixed lattice. The learned potential PET-MAD proposed the forms. Each defect is in its lowest held charge, and a group such as OH is whole unless a note says otherwise. A layer's band edges are calculated apart, in the same functional on a k-mesh, and lined up by the potential at its inner atoms. They are the bulk material's, and lack a thin layer's confinement, though a monolayer's are those of the lone sheet. A crystal's have r²SCAN's shift from spin–orbit coupling, which nothing else has, and a glass's lie in the tails of its bands. Against 10 measured activation energies of H₂'s reaction with dangling bonds and of the H's loss, with zero-point terms, HSE06 was 0.35 eV off on average (16% of their size). That missed our marks, but beat predicting no change between like cases. The others' mean misses were: HISS 0.36 eV (17%), r²SCAN 0.39 eV (18%). At the Si and Ge of a channel, its barriers counted from H₂ in the gas were on average 0.33 eV too low (21%), and its energies to free an H atom 0.48 eV too high (18%). Some of the measured barriers count from H₂ dissolved in the oxide, which could move that first error by 0.1 eV (6%) either way. Those are all in Si, SiGe, SiC or SiO₂, and no other material's, passivant's or step's energy was checked. r²SCAN's anharmonic X–H stretches were on average 2.6% from 12 measured ones, some of them on free surfaces. That failed our check, as it did no better between like cases than predicting no change. Against 10 measured levels of dangling bonds at Si and SiC under SiO₂, HSE06 was 0.58 eV off on average (28% of the gap). That failed our check, as it did no better between like cases than predicting no change. On Si its +1/0 levels were on average 0.31 eV too low (28%), and its 0/−1 levels 0.13 eV too high (12%). On SiC those of a C adatom over a second-layer C, which may not be the measured centre, were 2.01 eV too high (62%). Against 46 measured levels of main-group defects in bulk crystals, placed in the middle of such stacks' channels, HSE06 gave a value for 43, and was 0.13 eV off on average (7% of the gap). That missed our marks, but beat predicting no change between like cases. Against 24 measured levels of transition metals placed likewise, HSE06 was 0.18 eV off on average (13% of the gap). That passed our check. Against 9 measured levels in insulators, which are less surely assigned, HSE06 gave a value for 7, and was 0.54 eV off on average (8% of the insulator's calculated gap), mostly too low. That missed our marks, but beat predicting no change between like cases. Against 36 measured valence offsets at insulators, HSE06 was 0.73 eV off on average (36% of their size), mostly too low. That missed our marks, but beat predicting no change between like cases. HSE06's isotropic hyperfine couplings were a median of 22% from 9 measured ones. That missed our marks, but beat predicting no change between like cases. For HfO₂ on Si(001), the HSE06 barrier for holes from Si into amorphous HfO₂, as a mean over its interfaces, is 0.20 eV (8%) under the median of 6 laboratories' measurements, which span 0.6 eV. For HfO₂ on Si(001), the HSE06 barrier for electrons from the valence edge of Si into amorphous HfO₂, as a mean over its interfaces, is 0.07 eV (2%) under one laboratory's measurement. "], "members": [{"member": "a dangling bond on Si, backed by three Si, at H111, 0.6 Å into the Si from interface 1, the upper (001) face of Si under HfO₂", "note": "The stack was built round an H atom at this site, so a larger passivant may have less room than one that was there as the insulator grew. Bare: In r²SCAN charge +1 lies 0.39 eV lower, by its relaxation alone, once the defect has moved to a site nearby, which isn't counted here.", "HSE06": 4.27, "HISS": 4.37, "r²SCAN": 4.35}, {"member": "a dangling bond on Si, backed by three Si, at H124, 0.7 Å into the Si from interface 2, the lower (001) face of Si under HfO₂", "note": "At mid-gap HSE06 has the charge −1 when bare, and 0 with the passivant. The stack was built round an H atom at this site, so a larger passivant may have less room than one that was there as the insulator grew. In HSE06 the passivant isn't only a cap, as it also bonds to other atoms: in charge 0, Hf169. Such a charge's energies aren't those of one bond. With the passivant: In r²SCAN charge 0 lies 0.47 eV lower, by its relaxation alone, once the defect has moved to a site nearby, which isn't counted here.", "HSE06": 5.0, "HISS": 5.28, "r²SCAN": 5.08}, {"member": "a dangling bond on Si, backed by two Si and one O, at H113, 0.5 Å into the Si from interface 1, the upper (001) face of Si under HfO₂", "note": "The stack was built round an H atom at this site, so a larger passivant may have less room than one that was there as the insulator grew.", "HSE06": 5.17, "HISS": 5.3, "r²SCAN": 5.3}, {"member": "a dangling bond on Si, backed by two Si and one O, at H122, 0.6 Å into the Si from interface 2, the lower (001) face of Si under HfO₂", "note": "The stack was built round an H atom at this site, so a larger passivant may have less room than one that was there as the insulator grew.", "HSE06": 5.22, "HISS": 5.34, "r²SCAN": 5.33}], "agreement": {"margin": 0.05, "all methods": {"on_each_member's_sign": {"agree": 4, "disagree": 0}, "on_each_pair's_order": {"agree": 4, "disagree": 0, "too_close_to_tell": 2}}, "HISS against HSE06": {"on_each_member's_sign": {"agree": 4, "disagree": 0}, "on_each_pair's_order": {"agree": 4, "disagree": 0, "too_close_to_tell": 2}, "mean_difference": 0.158, "mean_absolute_difference_as_percent_of_the_mean_size": 3.2, "mean_absolute_difference_in_changes_between_members_as_percent_of_their_mean_size": 18.2}, "r²SCAN against HSE06": {"on_each_member's_sign": {"agree": 4, "disagree": 0}, "on_each_pair's_order": {"agree": 5, "disagree": 0, "too_close_to_tell": 1}, "mean_difference": 0.1, "mean_absolute_difference_as_percent_of_the_mean_size": 2.0, "mean_absolute_difference_in_changes_between_members_as_percent_of_their_mean_size": 6.0}}}, {"quantity": "the energy that passivation takes up, in eV, with atoms exchanged with their elements and the Fermi level at mid-gap in Si", "methods_and_checks": ["Plane-wave PAW DFT, with waves that fade out about a cutoff of 510 eV and end at 561, the one k-point (¼, ¼, ¼) and 0.01 eV of Gaussian smearing. The meta-GGA r²SCAN and the screened hybrid HSE06 each relaxed all the atoms, at a fixed lattice. The learned potential PET-MAD proposed the forms. Each defect is in its lowest held charge, and a group such as OH is whole unless a note says otherwise. A layer's band edges are calculated apart, in the same functional on a k-mesh, and lined up by the potential at its inner atoms. They are the bulk material's, and lack a thin layer's confinement, though a monolayer's are those of the lone sheet. A crystal's have r²SCAN's shift from spin–orbit coupling, which nothing else has, and a glass's lie in the tails of its bands. Against 10 measured activation energies of H₂'s reaction with dangling bonds and of the H's loss, with zero-point terms, HSE06 was 0.35 eV off on average (16% of their size). That missed our marks, but beat predicting no change between like cases. The others' mean misses were: HISS 0.36 eV (17%), r²SCAN 0.39 eV (18%). At the Si and Ge of a channel, its barriers counted from H₂ in the gas were on average 0.33 eV too low (21%), and its energies to free an H atom 0.48 eV too high (18%). Some of the measured barriers count from H₂ dissolved in the oxide, which could move that first error by 0.1 eV (6%) either way. Those are all in Si, SiGe, SiC or SiO₂, and no other material's, passivant's or step's energy was checked. r²SCAN's anharmonic X–H stretches were on average 2.6% from 12 measured ones, some of them on free surfaces. That failed our check, as it did no better between like cases than predicting no change. Against 10 measured levels of dangling bonds at Si and SiC under SiO₂, HSE06 was 0.58 eV off on average (28% of the gap). That failed our check, as it did no better between like cases than predicting no change. On Si its +1/0 levels were on average 0.31 eV too low (28%), and its 0/−1 levels 0.13 eV too high (12%). On SiC those of a C adatom over a second-layer C, which may not be the measured centre, were 2.01 eV too high (62%). Against 46 measured levels of main-group defects in bulk crystals, placed in the middle of such stacks' channels, HSE06 gave a value for 43, and was 0.13 eV off on average (7% of the gap). That missed our marks, but beat predicting no change between like cases. Against 24 measured levels of transition metals placed likewise, HSE06 was 0.18 eV off on average (13% of the gap). That passed our check. Against 9 measured levels in insulators, which are less surely assigned, HSE06 gave a value for 7, and was 0.54 eV off on average (8% of the insulator's calculated gap), mostly too low. That missed our marks, but beat predicting no change between like cases. Against 36 measured valence offsets at insulators, HSE06 was 0.73 eV off on average (36% of their size), mostly too low. That missed our marks, but beat predicting no change between like cases. HSE06's isotropic hyperfine couplings were a median of 22% from 9 measured ones. That missed our marks, but beat predicting no change between like cases. For HfO₂ on Si(001), the HSE06 barrier for holes from Si into amorphous HfO₂, as a mean over its interfaces, is 0.20 eV (8%) under the median of 6 laboratories' measurements, which span 0.6 eV. For HfO₂ on Si(001), the HSE06 barrier for electrons from the valence edge of Si into amorphous HfO₂, as a mean over its interfaces, is 0.07 eV (2%) under one laboratory's measurement. "], "members": [{"member": "a dangling bond on Si, backed by three Si, at H111, 0.6 Å into the Si from interface 1, the upper (001) face of Si under HfO₂", "note": "The stack was built round an H atom at this site, so a larger passivant may have less room than one that was there as the insulator grew. Bare: In r²SCAN charge +1 lies 0.39 eV lower, by its relaxation alone, once the defect has moved to a site nearby, which isn't counted here.", "HSE06": -3.88, "HISS": -4.14, "r²SCAN": -3.9}, {"member": "a dangling bond on Si, backed by three Si, at H124, 0.7 Å into the Si from interface 2, the lower (001) face of Si under HfO₂", "note": "At mid-gap HSE06 has the charge −1 when bare, and 0 with the passivant. The stack was built round an H atom at this site, so a larger passivant may have less room than one that was there as the insulator grew. In HSE06 the passivant isn't only a cap, as it also bonds to other atoms: in charge 0, Hf169. Such a charge's energies aren't those of one bond. With the passivant: In r²SCAN charge 0 lies 0.47 eV lower, by its relaxation alone, once the defect has moved to a site nearby, which isn't counted here.", "HSE06": -4.61, "HISS": -5.05, "r²SCAN": -4.63}, {"member": "a dangling bond on Si, backed by two Si and one O, at H113, 0.5 Å into the Si from interface 1, the upper (001) face of Si under HfO₂", "note": "The stack was built round an H atom at this site, so a larger passivant may have less room than one that was there as the insulator grew.", "HSE06": -4.78, "HISS": -5.07, "r²SCAN": -4.85}, {"member": "a dangling bond on Si, backed by two Si and one O, at H122, 0.6 Å into the Si from interface 2, the lower (001) face of Si under HfO₂", "note": "The stack was built round an H atom at this site, so a larger passivant may have less room than one that was there as the insulator grew.", "HSE06": -4.83, "HISS": -5.11, "r²SCAN": -4.88}], "agreement": {"margin": 0.05, "all methods": {"on_each_member's_sign": {"agree": 4, "disagree": 0}, "on_each_pair's_order": {"agree": 4, "disagree": 0, "too_close_to_tell": 2}}, "HISS against HSE06": {"on_each_member's_sign": {"agree": 4, "disagree": 0}, "on_each_pair's_order": {"agree": 4, "disagree": 0, "too_close_to_tell": 2}, "mean_difference": -0.317, "mean_absolute_difference_as_percent_of_the_mean_size": 7.0, "mean_absolute_difference_in_changes_between_members_as_percent_of_their_mean_size": 18.2}, "r²SCAN against HSE06": {"on_each_member's_sign": {"agree": 4, "disagree": 0}, "on_each_pair's_order": {"agree": 5, "disagree": 0, "too_close_to_tell": 1}, "mean_difference": -0.04, "mean_absolute_difference_as_percent_of_the_mean_size": 0.9, "mean_absolute_difference_in_changes_between_members_as_percent_of_their_mean_size": 6.0}}}]}